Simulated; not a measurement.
{"formula": "Ba2MgAgAu", "space_group": "P4/nmm", "property": "orbital make-up of the electronic states", "method": {"name": "r²SCAN, with Löwdin's projections of the states", "program": "our DFT code", "known_error": "In our tests on 61 crystals, our DFT code and VASP agreed within 0.05 eV on a centre and 1 point on a share nine times in ten, but another choice of orbitals often changes a share by 10 to 60% of itself, and typically moves a centre by 0.1 eV, or by 0.3 for an early metal's d and 0.7 for a metal's p."}, "notes": ["Our DFT code projects the states on free atoms' orbitals, made orthogonal by Löwdin's method, and our own script averages over energy, so counts and shares are approximate.", "A shell's centre is the mean energy of the middle 80% of its filled states, over all its element's atoms, and its marks are the means around their 10% and 90% points. Its count includes its share of the bonds, so a formally empty shell has one too.", "Energies are from the Fermi level, and states are counted down to −12 eV, or −17 for Ba 5p. A shell may have gaps between its marks, so its centre is a mean and needn't be a level. Weight in a distant band can pull a mark far out, and the centre too.", "Densities of states are of both spins, and are converged to about 5%, except beside narrow peaks and in dips. Those at the Fermi level are averaged over about 0.1 eV, so beside a steep edge they take in its tail.", "The empty d shell of Ba is projected on for the shares, and not for the counts.", "The d shell of Ba is wide enough to take in part of the neighbours' states, so its weight at the Fermi level can be too high.", "These states are calculated without spin–orbit coupling, which would split Au 5d and Ba 5p."], "caution": "Some of these results are doubtful; see the notes after them.", "values": {"filled_shells": {"Ba 5p": {"electrons_per_atom": 6.0, "centre_eV": -14.34, "lower_mark_eV": -14.5, "upper_mark_eV": -14.2}, "Ag 4d": {"electrons_per_atom": 9.9, "centre_eV": -5.02, "lower_mark_eV": -5.3, "upper_mark_eV": -4.8}, "Au 5d": {"electrons_per_atom": 9.9, "centre_eV": -4.83, "lower_mark_eV": -5.0, "upper_mark_eV": -4.7}}, "states_at_the_fermi_level_per_eV_per_atom": 0.67, "mean_states_per_eV_per_atom_in_ranges_from_the_fermi_level": {"−1.5 to 0 eV": 0.45, "−0.3 to 0 eV": 0.65, "0 to 0.3 eV": 0.59, "0 to 1.5 eV": 0.96}, "shares_at_the_fermi_level_percent": {"Ba 5d": 53, "Ag 4d": 1, "Au 5d": 1, "the rest": 46}, "states_at_the_fermi_level_per_eV_per_atom_of_its_element": {"Ba 5d": 0.89, "Ag 4d": 0.029, "Au 5d": 0.022}}, "structure": {"origin_choice": 2, "cell": {"a": 4.674, "c": 15.936}, "sites": [["Ba", "2c", 0.25, 0.25, 0.1887], ["Ba", "2c", 0.25, 0.25, 0.6015], ["Mg", "2a", 0.75, 0.25, 0], ["Ag", "2c", 0.25, 0.25, 0.8978], ["Au", "2c", 0.25, 0.25, 0.3947]], "relaxed_in": "r²SCAN", "starting_structure": "a calculated one from the Alexandria database"}, "ground_state": {"method": "r²SCAN", "program": "our DFT code", "energy_above_hull_meV_per_atom": 34, "magnetic_order": "none"}, "notes_on_the_results": {"notes": ["Within 1.5 eV of the Fermi level the density of states, per eV and atom and averaged over about 0.1 eV, is highest (1.46) at +0.75 eV. It stays above half of that from +0.33 to +1.38 eV. Within 1.5 eV of the Fermi level it is lowest (0.30) at −1.15 eV.", "The rest of the states lies in shells that aren't named, such as most elements' outer s, or in no orbital, as between the atoms. At the Fermi level it is so large that the named shells are a poor description. Most metals' empty p shells aren't projected on, so their neighbours' counts and shares take in part of that weight."]}, "run_times": {"this_property": ["Our DFT code, r²SCAN single point with density of states, 2 runs (10 atoms, 192 k-points, 980-point k-mesh for the density of states): 18 to 26 s each on 16 vCPUs.", "Of these, the runs added for the analysis of the shells (methods run: r²SCAN) used 4.8 vCPU-minutes.", "Of these, the runs added for the analysis of the Fermi level (methods run: r²SCAN) used 6.9 vCPU-minutes.", "A calculation may also rest on runs that weren't added for it."]}}